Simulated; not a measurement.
{"formula": "Ca3ZnAl4O10", "space_group": "Pca2_1", "property": "band gap", "method": {"name": "HSE06, without phonons or spin–orbit coupling, but for the values that name the coupling", "program": "dft"}, "notes": ["Coordinates of k are in the reciprocal axes of the conventional cell."], "structure": {"cell": {"a": 16.749, "b": 5.124, "c": 10.688}, "sites": [["Ca", "4a", 0.1059, 0.2094, 0], ["Ca", "4a", 0.1096, 0.2089, 0.3517], ["Ca", "4a", 0.2087, 0.2294, 0.6612], ["Zn", "4a", 0.0797, 0.6485, 0.5221], ["Al", "4a", 0.0302, 0.1361, 0.6748], ["Al", "4a", 0.0754, 0.6338, 0.8207], ["Al", "4a", 0.1646, 0.764, 0.1718], ["Al", "4a", 0.248, 0.7038, 0.9209], ["O", "4a", 0.0045, 0.5098, 0.9235], ["O", "4a", 0.0579, 0.4666, 0.6806], ["O", "4a", 0.0716, 0.9293, 0.1721], ["O", "4a", 0.0719, 0.9749, 0.8078], ["O", "4a", 0.0851, 0.0151, 0.5471], ["O", "4a", 0.1656, 0.4272, 0.1715], ["O", "4a", 0.1697, 0.5087, 0.8622], ["O", "4a", 0.181, 0.4854, 0.4799], ["O", "4a", 0.212, 0.9115, 0.0408], ["O", "4a", 0.2143, 0.9076, 0.301]], "relaxed_in": "r²SCAN", "starting_structure": "a calculated one from the Materials Project"}, "values": {"band_gap_eV": 5.38, "gap_type": "direct", "valence_top_at": "Γ", "conduction_bottom_at": "Γ", "least_direct_gap_eV": 5.38, "band_gap_with_spin_orbit_eV": 5.38}, "ground_state": {"method": "r²SCAN", "program": "dft", "energy_above_hull_meV_per_atom": 9, "band_gap_eV": 4.25, "magnetic_order": "none"}, "notes_on_the_results": {"notes": ["The valence bands are as high at the zone-boundary point k = (0, 0.5, 0), to within 0.01 eV.", "Spin–orbit coupling doesn't change the gap in r²SCAN on this structure, and so is taken not to change HSE06's."], "on_the_method": {"known_error": "In our tests on crystals other than halides to which it gave 4 to 6 eV, HSE06 missed 14 measured band gaps by 0.4 eV on average, nearly always too narrow, and 28 edges of absorption by as much, either way."}}, "run_times": {"this_property": ["HSE06 single point with band energies (72 atoms, 6 k-points, bands at 6 k-points): 92 s on 32 vCPUs (AMD EPYC).", "r²SCAN+SOC single point with band energies (72 atoms, 12 k-points, with a search for the band edges over many further k-points): 11 min on 16 vCPUs (AMD EPYC).", "Together these used 3.8 vCPU-hours.", "Of these, the runs added for a study of the band edges with spin–orbit coupling (methods run: r²SCAN+SOC) used 3.0 vCPU-hours.", "A calculation may also rest on runs that weren't added for it."]}}